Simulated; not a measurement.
{"formula": "C6H4S4", "space_group": "P2_1/c", "property": "orbital make-up of the electronic states", "method": {"name": "r²SCAN+rVV10, with Löwdin's projections of the states", "program": "our DFT code", "known_error": "In our tests on 61 crystals, our DFT code and VASP agreed within 0.05 eV on a centre and 1 point on a share nine times in ten, but another choice of orbitals often changes a share by 10 to 60% of itself, and typically moves a centre by 0.1 eV, or by 0.3 for an early metal's d and 0.7 for a metal's p."}, "notes": ["Our DFT code projects the states on free atoms' orbitals, made orthogonal by Löwdin's method, and our own script averages over energy, so counts and shares are approximate.", "A shell's centre is the mean energy of the middle 80% of its filled states, over all its element's atoms, and its marks are the means around their 10% and 90% points. Its count includes its share of the bonds, so a formally empty shell has one too.", "Energies are from the valence-band top, and states are counted down to −12 eV, or −17 for C 2p and S 3p. A shell may have gaps between its marks, so its centre is a mean and needn't be a level. Weight in a distant band can pull a mark far out, and the centre too.", "The shares of the highest filled and the lowest empty state are means over any states that are degenerate with them. Those within 0.3 eV can differ, since a flatter band nearby can outweigh that state.", "The rest of the states lies in shells that aren't named, such as most elements' outer s, or in no orbital, as between the atoms."], "caution": "The crystal's structure or ground state is in some doubt; see the notes after the results.", "values": {"filled_shells": {"C 2p": {"electrons_per_atom": 3.1, "centre_eV": null, "lower_mark_eV": null, "upper_mark_eV": -2.9}, "H 1s": {"electrons_per_atom": 0.6, "centre_eV": -8.58, "lower_mark_eV": -11.4, "upper_mark_eV": -5.8}, "S 3p": {"electrons_per_atom": 3.9, "centre_eV": -5.37, "lower_mark_eV": -9.6, "upper_mark_eV": -1.9}}, "shares_within_0.3_eV_of_the_valence_band_top_percent": {"S 3p": 61, "C 2p": 36, "the rest": 3}, "shares_within_0.3_eV_of_the_conduction_band_bottom_percent": {"S 3p": 43, "C 2p": 26, "H 1s": 1, "the rest": 29}, "shares_of_the_highest_filled_state_percent": {"S 3p": 62, "C 2p": 36, "the rest": 2}, "shares_of_the_lowest_empty_state_percent": {"S 3p": 44, "C 2p": 23, "H 1s": 1, "the rest": 32}}, "structure": {"cell": {"a": 13.692, "b": 3.867, "c": 17.972, "beta": 127.54}, "sites": [["C", "4e", 0.0015, 0.0752, 0.4667], ["C", "4e", 0.0553, 0.668, 0.6872], ["C", "4e", 0.0675, 0.1441, 0.8739], ["C", "4e", 0.4211, 0.1683, 0.3053], ["C", "4e", 0.456, 0.6455, 0.1402], ["C", "4e", 0.4962, 0.4244, 0.4644], ["H", "4e", 0.1104, 0.5762, 0.759], ["H", "4e", 0.1256, 0.0338, 0.8582], ["H", "4e", 0.359, 0.0782, 0.2335], ["H", "4e", 0.4045, 0.5368, 0.1622], ["S", "4e", 0.1324, 0.6532, 0.1475], ["S", "4e", 0.1388, 0.2085, 0.4876], ["S", "4e", 0.3552, 0.1567, 0.8544], ["S", "4e", 0.3734, 0.7079, 0.5253]], "relaxed_in": "r²SCAN+rVV10", "starting_structure": "a measured one from the Crystallography Open Database"}, "ground_state": {"method": "r²SCAN+rVV10", "program": "our DFT code", "energy_above_hull_meV_per_atom": 290, "magnetic_order": "none"}, "notes_on_the_results": {"notes": ["Part of C 2p lies far down, among the s bands, which pull its lower mark down to −13.7 eV, and can pull its centre too, which comes out at −7.37 eV, so neither is given as a value.", "The remaining notes are on the crystal's structure and ground state.", "In our tests on crystals of molecules, so narrow a gap in r²SCAN+rVV10 was typically 25 to 40% narrower than HSE06's, which may itself be too narrow."]}, "run_times": {"this_property": ["Our DFT code, r²SCAN+rVV10 single point with density of states (56 atoms, 63 k-points, 280-point k-mesh for the density of states): 3.4 min on 16 vCPUs (Intel Xeon)."]}}